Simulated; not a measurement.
{"step": "CH3CH(CH3)CH3* → CH3C(CH3)CH3* + H*", "face": "Ru(0001)", "about": "Part of a network of reactions for the thermal atomic layer deposition of Ru on itself. The slab was cut from the crystal at rev-vdW-DF2's lattice (a = 2.711, c = 4.276 Å), and is 6.4 Å thick, with its lowest 50% of atoms held. In rev-vdW-DF2's tests of this slab with Cl, CO and an adatom, a finer k-mesh than the energies' moved an energy of adsorption by up to 0.01 eV (0.5%), a wider cell (where the site was the same) by 0.01 eV (0.6%), and more held layers by 0.07 eV (3.3%), where the percentages are of those energies' mean size.", "method": "Plane-wave PAW DFT in our DFT code. rev-vdW-DF2 made the structures and vibrations, from starts that learned potentials proposed, and r²SCAN+rVV10, optB88-vdW and RPBE are single points on those structures. optB88-vdW is close kin to rev-vdW-DF2, so their agreement shows little, and RPBE has no dispersion, so it binds large fragments too weakly. A star marks what is adsorbed. Each fragment is alone in its cell on a clean face, where a film that grows is crowded and rough. Energies are electronic, with no zero-point energy unless they say so. The slab is Ru64, with its lowest 32 atoms held, in a cell of 1.02 nm² by 25 Å, with a dipole correction. Its k-mesh is 2×2 shifted for structures and 3×3 shifted for energies, which are extrapolated from a Gaussian smearing of 0.2 eV. Each energy had a search for lower electronic states. rev-vdW-DF2's also tested for a magnet, and the other methods have spin only where it found one. Wavenumbers are with the slab held still, so by the reduced mass the stretch of a bond to one of its atoms is too low, by up to about half where that atom is much the lighter. Reactants and products are each at their lowest found, and apart, from runs that aren't among those timed here. Free molecules and solids were relaxed in rev-vdW-DF2 too, in cells and meshes of their own, and each method has one cutoff for them and the slab. Atoms count as bonded within 1.22 times the sum of their covalent radii plus 0.1 Å, and hollows of different stacking aren't told apart.", "search": "The learned potential PET-MAD began 18 scans and 40 guesses with the bonds half made, and refined the lowest, which it also tried at 24 other places. DFT tried 1 of the lowest paths, and a lower one may exist. Moves between sites and conformers are taken to be faster than the step. One calculator jumped between all these structures, which is the likely cause of any warning on its trajectory's energy.", "known_errors": ["Against 15 barriers of small molecules on Ru, Rh, Ir and NiAl, derived from measurements (three are those of functionals that match molecular beams, one of them RPBE), the mean absolute error was 0.41 eV (46% of the mean size) in rev-vdW-DF2, 0.50 (55%) in r²SCAN+rVV10, 0.35 (39%) in optB88-vdW and 0.16 (18%) in RPBE. On average rev-vdW-DF2 put the 7 from the gas 0.56 eV (77%) too low, the 5 splittings on the surface 0.29 eV (31%) too low and the 3 recombinations 0.28 eV (22%) too high. In rev-vdW-DF2, 29 differences between them of over 0.2 eV (0.87 on average) were 58% off, and 86% had the right sign. So rev-vdW-DF2 missed our pass mark (0.2 eV and 25%, with differences under 50% off and 85% right in sign). RPBE met it. Trends between faces are barely tested. No measured case had a halogen, a precursor or a large ligand, or was on Mo or a silicide.", "A random 162 steps were searched again on PET-MAD alone, about three times as hard and from another seed. In rev-vdW-DF2 its top was over 0.1 eV lower (about 14% of a typical barrier) in 24, and that much higher in 11. Only 10 of the lower ones were converged saddles that lead to the products, and those were at most 0.5 eV lower.", "As a test of the program alone, VASP made r²SCAN+rVV10 single points on the same structures for 1099 steps of smaller fragments without spin. Its barriers differed from our DFT code's by a mean 0.004 eV (0.6% of their mean size), and by at most 0.03."], "outcome": "The top is a saddle that was converged on DFT's forces, with a negative curvature along its mode. DFT relaxations from its two sides gave the structures before and after it. Those could stop at 0.05 eV/Å, so either may be a shelf and no true minimum.", "top_above_the_reactants_eV": {"rev-vdW-DF2": 0.79, "r²SCAN+rVV10": 0.74, "optB88-vdW": 0.91, "RPBE": 1.26, "range": "0.52 eV, 56% of their mean size (0.17 eV without RPBE)"}, "top_above_the_free_molecule_eV": {"rev-vdW-DF2": 0.26, "r²SCAN+rVV10": 0.06, "optB88-vdW": 0.29, "RPBE": 1.52, "range": "1.46 eV, 274% of their mean size (0.23 eV without RPBE)", "signs": "agree"}, "reaction_energy_eV": {"rev-vdW-DF2": 0.03, "r²SCAN+rVV10": -0.12, "optB88-vdW": 0.17, "RPBE": 0.67, "range": "0.79 eV, 319% of their mean size (0.29 eV without RPBE)", "signs": "differ"}, "rates": {"about": "By transition-state theory, at kT/h over the highest in free energy of the top and the two sides, with no tunnelling, diffusion or count of equivalent paths. Where two fragments meet, a constant is per site, and is to be multiplied by both coverages. The adsorbate's atoms vibrate harmonically on a rigid slab, with imaginary modes and those under 50 cm⁻¹ raised to that, which understates the entropy of what is loosely bound.", "°C": [200, 300, 400], "forward": {"rev-vdW-DF2_zero_point_change_to_the_top_eV": -0.17, "rev-vdW-DF2_prefactor_over_the_top_at_300_°C_per_s": "1.8e+12", "log10_rate_constant_per_s": {"rev-vdW-DF2": [5.5, 6.8, 7.6], "r²SCAN+rVV10": [6.1, 7.2, 8.0], "optB88-vdW": [4.3, 5.7, 6.7], "RPBE": [0.5, 2.6, 4.1], "range": [5.6, 4.6, 3.9], "range_without_RPBE": [1.8, 1.5, 1.3]}}, "backward": {"rev-vdW-DF2_zero_point_change_to_the_top_eV": 0.02, "rev-vdW-DF2_prefactor_over_the_top_at_300_°C_per_s": "4.0e+13", "log10_rate_constant_per_s": {"rev-vdW-DF2": [5.2, 6.7, 7.8], "r²SCAN+rVV10": [4.1, 5.8, 7.1], "optB88-vdW": [5.4, 6.9, 7.9], "RPBE": [7.0, 8.3, 9.1], "range": [2.9, 2.5, 2.0], "range_without_RPBE": [1.3, 1.1, 0.8]}}, "from_the_gas": {"about": "Of an ideal gas that is trapped at every collision, and then either leaves or takes this step, on 15 sites a nm².", "collisions_per_site_and_s_at_10_Pa": [11000.0, 9600.0, 8900.0], "log10_chance_per_collision": {"rev-vdW-DF2": [-4.3, -4.0, -3.7], "r²SCAN+rVV10": [-2.2, -2.3, -2.2], "optB88-vdW": [-4.7, -4.3, -4.0], "RPBE": [-17.8, -15.1, -13.2], "range": [15.6, 12.8, 11.0], "range_without_RPBE": [2.5, 2.0, 1.8]}}}, "in_rev-vdW-DF2": {"apart": {"CH3CH(CH3)CH3*": "H to 1 Ru", "CH3C(CH3)CH3*": "C to 1 Ru", "H*": "H to 3 Ru"}, "along_the_path": {"before": {"eV_against_the_top_on_the_structures_mesh": -0.81, "parting_C5–H6_Å": 1.14, "bonded": "H to 1 Ru"}, "top": {"eV_against_the_top_on_the_structures_mesh": 0.0, "parting_C5–H6_Å": 1.56, "bonded": "C to 1 Ru; H to 1 Ru"}, "after": {"eV_against_the_top_on_the_structures_mesh": -0.56, "parting_C5–H6_Å": 2.45, "bonded": "C to 1 Ru; H to 3 Ru"}}, "at_the_top": {"bonds_to_the_slab_Å": {"C5–Ru(s)": [2.42], "H6–Ru(s)": [1.66]}, "own_bonds_Å": {"C1–C5": 1.53, "C5–C7": 1.52, "C5–C11": 1.52}, "bader_charge_e": -0.12, "bader_charges_e": {"C1": 0.02, "C5": -0.08, "C7": 0.02, "C11": 0.01}, "work_function_eV": {"clean": 5.3, "with_it": 4.53}, "d_band_centre_of_the_bonded_atoms_when_clean_eV": -1.46, "largest_move_of_a_slab_atom_Å": 0.08, "wavenumbers_cm-1": "911i 40 56 64 83 182 239 264 296 363 376 382 445 500 776 903 905 917 966 998 1077 1174 1183 1304 1341 1357 1364 1400 1405 1422 1425 1430 1859 2770 2821 2860 2874 2886 2931 2945 2969 2978", "structure_Å": "C1 0.00 0.00 3.17; H2 -0.92 0.42 2.72; H3 0.01 0.27 4.24; H4 -0.06 -1.10 3.09; C5 1.25 0.56 2.50; H6 1.11 -0.51 1.37; C7 2.52 -0.04 3.09; H8 2.57 0.18 4.17; H9 3.43 0.39 2.62; H10 2.56 -1.13 2.96; C11 1.27 2.08 2.69; H12 0.36 2.58 2.29; H13 2.18 2.56 2.27; H14 1.29 2.30 3.78; Ru(s) 1.25 0.54 0.08"}}, "notes": ["In RPBE the reactant lies above the free molecule at this structure, so that method's rates here mean little.", "No barrier was sought between the gas and its adsorbed state."], "run_times": ["a search for a fragment's poses with the learned potential PET-MAD (78 atoms): 197 s on 16 vCPUs (AMD EPYC).", "a search for a step's saddles with the learned potential PET-MAD (78 atoms): 591 s on 16 vCPUs (AMD EPYC).", "rev-vdW-DF2 search for a saddle and its ends in our DFT code, with the learned potential PET-MAD choosing the steps (78 atoms): 276 s on 16 vCPUs (AMD EPYC).", "rev-vdW-DF2 relaxation of a slab in our DFT code (64 atoms): 29 s on 16 vCPUs (AMD EPYC).", "rev-vdW-DF2 single point on a slab in our DFT code, with a search for lower electronic states, 3 runs (64 to 78 atoms): 18 to 319 s each on 16 vCPUs (AMD EPYC).", "r²SCAN+rVV10 single point on a slab in our DFT code, with a search for lower electronic states, 2 runs (64 to 78 atoms): 108 to 115 s each on 16 vCPUs (AMD EPYC).", "optB88-vdW single point on a slab in our DFT code, with a search for lower electronic states, 2 runs (64 to 78 atoms): 35 to 50 s each on 16 vCPUs (AMD EPYC).", "RPBE single point on a slab in our DFT code, with a search for lower electronic states, 2 runs (64 to 78 atoms): 31 to 45 s each on 16 vCPUs (AMD EPYC).", "rev-vdW-DF2 force constants of an adsorbate by finite differences in our DFT code, 3 runs (78 atoms): 349 to 456 s each on 16 vCPUs (AMD EPYC)."]}